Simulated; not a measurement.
{"material": "amorphous SiO₂/largely crystalline HfO₂ with an oxide layer of 50% La and 50% Lu, at 10.9×10¹⁴ cations/cm²", "family": "thinner and thicker dipole layers between amorphous silica and largely crystalline hafnia", "design": {"dopant": "La", "codopant": "Lu", "share": 50, "cations": 12}, "added_cations_1e14_per_cm2": {"La": 5.44, "Lu": 5.44}, "method": "Learned potentials made this structure. NEP89 quenched the two films, and PET-MAD relaxed them, and then, with every mass set to 25 u, melted the middle of the stack at 5000 K, held it at 3200 K for 4.5 ps, cooled it to 1400 K in 9 ps and then to 100 K, and relaxed it. r²SCAN at 500 eV (PAW, Γ point, dipole correction) then relaxed it for up to 12 steps, towards 0.12 eV/Å. Atoms tagged 0 stayed where the potentials put them, and those tagged 2 moved as one body. The undoped stacks' and crystalline oxides' values were calculated beforehand in the DFT code, with the same PAW files. A threshold shift is the vacuum step of a blank, which is the same stack with a layer of HfO₂, less this stack's. The blank's layer has as many cations as this one. What HSE06 adds to the blank is taken from a blank with eight. No cell was tested for whether bonds still join the silica to the hafnia.", "check_against_measurements": "At this dose the method failed its check. With La, Al and Y, mean shifts from the blank were 0.37 V off, where predicting no shift gives 0.29, though the three came out in the measured order. From the stack with no layer, which wasn't the check's zero, they were 0.20 V off. The measured values were interpolated or scaled from other doses, and the other elements and quantities are unchecked at this one. Measured with La alone, in other stacks: −55 mV for each 10¹⁴/cm² (Suarez-Segovia et al., IEEE Electron Device Letters), and −0.35 V from a cap of unknown dose (Sato et al., VLSI Symposium 2008). No measured shift was compared for Lu.", "limits": "There is no silicon channel, gate metal or fixed charge, and the layer was put at the interface by hand. The potentials have no explicit long-range electrostatics. PET-MAD's energies favour large dipoles more than r²SCAN's do, so it probably exaggerates differences between layers. The slab's free faces can set its gap. The melt's height is fixed by an assumed volume for each oxide, which the added thickness mostly repeats.", "note": "This is one small glass. Its step scatters from glass to glass by 0.6 to 1.2 V, depending on the layer, so only the mean of many is a prediction. A state's shares are as the DFT code divides it among the atoms, and another division would give other shares.", "zero_of_the_shifts": "The blank only adds HfO₂ to HfO₂, which should shift nothing, yet its vacuum step lies 0.41 ± 0.05 V from that of the stack with no layer, for an unknown cause. So the zero of these shifts is unsure by about that much, and those from the blank were mostly more negative than the measured ones.", "threshold_shift_of_all_cells_V": {"mean": -0.626, "standard_error": 0.07, "cells": 127, "mean_from_the_stack_with_no_layer": -0.213}, "r2SCAN": {"vacuum_step_hafnia_less_silica_eV": -2.137, "slab_gap_eV": 3.447, "highest_filled_state_shares": {"Si": 0.02, "O": 0.92, "Hf": 0.0, "Lu": 0.06, "La": 0.0}, "lowest_empty_state_shares": {"Si": 0.0, "O": 0.39, "Hf": 0.61, "Lu": 0.0, "La": 0.0}, "threshold_shift_V": 0.202, "largest_force_left_eV_per_angstrom": 0.069, "dopants": {"La": {"effective_coordination_number": 5.68, "oxygen_bond_angstrom": 2.448, "share_of_its_oxygens_on_Si": 0.61, "share_of_its_oxygens_on_Hf": 0.36}, "Lu": {"effective_coordination_number": 5.5, "oxygen_bond_angstrom": 2.219, "share_of_its_oxygens_on_Si": 0.76, "share_of_its_oxygens_on_Hf": 0.21}}, "Si_O_Si_bridges": 37, "oxygens_on_one_Si": 22, "O_O_bonds": 0}, "structure_from_the_learned_potentials": {"cell_angstrom": [10.5, 10.5, 31.0], "elements": "Si O Si Si Si O O Si O O Si O O O O O Si O Si O O O O Si O Si Si O O O O Si O O O Si Si Si O O O Si Si Si Si O Si O O O O O O Si O O Si O O O O O O O O O Si O O Si O O Hf Hf O O O O Hf O Hf O O O O O O O Hf O O O O Hf Hf O O O Hf Hf O O Hf Hf O O O Hf O O O O O O O Hf Hf O Hf O O O O O O O O Hf O Hf O Hf Hf O O Hf O Hf O Hf O Hf Hf O O O O O O Lu O Lu O La O O O O O La Lu La O O La O Lu O Lu O O La Lu La", "tags": "000101000001100001110101011000110100001110110110101011000011010011101011212221211122111211212222122122212211221122212211112211121211211221221111111111111111111111111111111111", "positions_angstrom": [[4.517, 4.554, 6.354], [3.075, 4.313, 7.047], [4.161, 9.939, 6.371], [4.742, 5.481, 11.114], [8.043, 7.101, 6.436], [7.078, 9.506, 11.085], [4.951, 3.144, 5.697], [3.866, 0.668, 8.852], [1.1, 3.578, 8.714], [8.564, 9.489, 8.802], [5.426, 1.963, 6.714], [1.523, 4.114, 13.097], [9.558, 0.654, 16.24], [9.339, 2.092, 8.442], [1.422, 2.11, 6.606], [8.844, 5.83, 5.84], [1.598, 0.598, 7.187], [10.043, 3.818, 15.58], [9.363, 7.284, 12.368], [9.66, 5.764, 12.226], [9.036, 8.365, 6.498], [7.87, 4.919, 14.169], [6.899, 2.22, 7.28], [0.161, 7.694, 15.01], [2.257, 0.732, 8.666], [7.807, 6.458, 14.607], [8.52, 9.526, 10.428], [7.51, 6.721, 7.934], [4.508, 1.939, 8.068], [8.569, 0.456, 6.545], [3.615, 9.605, 12.256], [4.108, 8.119, 12.89], [5.689, 4.797, 7.461], [5.5, 0.965, 12.83], [2.621, 10.382, 6.152], [6.006, 6.187, 8.233], [9.541, 4.578, 6.556], [8.461, 1.982, 7.061], [3.375, 4.751, 10.673], [5.683, 5.955, 9.807], [9.318, 0.384, 10.963], [9.264, 9.726, 7.335], [4.187, 0.678, 11.944], [2.923, 6.831, 15.193], [1.624, 3.633, 7.161], [8.289, 2.557, 12.494], [9.268, 1.312, 12.292], [5.227, 0.574, 5.899], [5.523, 4.55, 12.189], [0.638, 4.596, 6.296], [2.95, 1.682, 12.255], [5.017, 7.252, 7.512], [0.239, 1.746, 12.779], [0.415, 3.606, 16.898], [9.304, 4.631, 8.189], [4.519, 5.859, 5.363], [5.155, 7.275, 5.886], [0.322, 10.137, 7.38], [10.185, 3.452, 10.66], [5.284, 8.447, 13.921], [6.736, 7.377, 5.502], [2.822, 7.785, 13.86], [4.384, 8.617, 5.464], [4.37, 9.854, 8.01], [9.359, 8.253, 11.075], [7.074, 7.95, 18.183], [8.422, 0.516, 15.109], [8.979, 3.137, 6.039], [4.39, 6.989, 11.808], [10.008, 3.449, 9.074], [3.499, 9.86, 18.2], [7.933, 7.494, 13.286], [3.681, 2.963, 24.117], [1.967, 6.483, 21.557], [8.924, 1.552, 23.632], [3.683, 1.59, 25.591], [1.933, 4.08, 23.815], [3.872, 0.351, 21.25], [0.182, 2.966, 24.112], [8.978, 5.072, 19.857], [5.42, 1.617, 21.54], [5.344, 8.418, 20.087], [5.429, 1.552, 23.631], [3.678, 6.85, 25.562], [0.284, 8.053, 18.151], [0.234, 7.915, 21.865], [7.146, 2.769, 22.009], [1.936, 9.337, 23.803], [5.453, 6.812, 21.472], [8.41, 2.525, 19.885], [7.181, 4.411, 25.636], [7.093, 4.331, 17.983], [3.678, 4.408, 25.637], [0.184, 8.22, 24.083], [5.429, 5.558, 25.201], [8.93, 4.077, 23.82], [6.906, 0.266, 21.283], [3.687, 9.646, 25.621], [8.934, 0.296, 25.209], [0.169, 8.825, 19.999], [5.429, 4.078, 23.825], [0.183, 4.411, 25.63], [7.184, 8.217, 24.087], [3.766, 4.264, 19.906], [0.18, 6.85, 25.555], [5.427, 6.805, 23.609], [3.667, 2.756, 22.012], [8.948, 6.426, 21.555], [5.438, 9.335, 23.806], [1.933, 6.81, 23.605], [2.126, 7.748, 19.898], [10.282, 2.698, 18.152], [7.178, 1.592, 25.593], [0.185, 9.648, 25.621], [0.183, 1.592, 25.582], [8.681, 1.364, 21.431], [3.685, 8.218, 24.085], [7.178, 6.851, 25.564], [7.064, 4.162, 20.117], [3.714, 5.461, 21.589], [1.844, 5.252, 19.861], [0.129, 2.376, 21.627], [8.925, 6.807, 23.606], [7.188, 9.647, 25.626], [7.188, 5.452, 21.712], [6.842, 0.047, 18.43], [1.534, 10.339, 20.36], [1.933, 5.558, 25.194], [8.893, 7.699, 19.971], [7.178, 2.964, 24.118], [5.377, 2.868, 19.936], [7.298, 9.182, 19.866], [8.931, 5.558, 25.196], [3.684, 4.964, 18.038], [7.203, 7.985, 21.911], [5.436, 0.296, 25.21], [1.937, 1.554, 23.63], [0.268, 3.933, 19.92], [8.933, 9.335, 23.804], [1.936, 0.296, 25.207], [9.239, 6.966, 15.427], [2.082, 1.52, 21.422], [3.505, 9.275, 20.07], [3.632, 7.98, 21.974], [7.352, 9.8, 15.325], [7.59, 1.896, 15.134], [6.694, 6.626, 15.772], [9.226, 10.264, 20.263], [0.025, 7.94, 13.38], [1.984, 6.546, 17.996], [3.655, 5.437, 15.021], [9.879, 3.997, 13.364], [0.436, 5.013, 17.809], [1.453, 0.386, 16.998], [0.198, 5.279, 21.688], [1.818, 2.862, 16.581], [5.237, 3.381, 15.313], [2.44, 0.691, 15.038], [5.507, 5.51, 19.882], [5.625, 9.018, 16.839], [1.864, 3.424, 11.187], [8.672, 6.417, 17.817], [3.528, 7.491, 16.553], [0.648, 9.142, 15.465], [7.945, 2.021, 17.586], [8.863, 0.165, 13.506], [5.291, 5.02, 16.574], [4.396, 0.68, 10.347], [6.514, 3.264, 13.568], [2.118, 2.77, 19.88], [1.299, 6.615, 15.54], [1.387, 10.224, 13.39], [6.786, 9.646, 13.145], [2.999, 3.095, 14.545]]}, "structure_after_r2SCAN": {"cell_angstrom": [10.5, 10.5, 31.0], "elements": "Si O Si Si Si O O Si O O Si O O O O O Si O Si O O O O Si O Si Si O O O O Si O O O Si Si Si O O O Si Si Si Si O Si O O O O O O Si O O Si O O O O O O O O O Si O O Si O O Hf Hf O O O O Hf O Hf O O O O O O O Hf O O O O Hf Hf O O O Hf Hf O O Hf Hf O O O Hf O O O O O O O Hf Hf O Hf O O O O O O O O Hf O Hf O Hf Hf O O Hf O Hf O Hf O Hf Hf O O O O O O Lu O Lu O La O O O O O La Lu La O O La O Lu O Lu O O La Lu La", "tags": "000101000001100001110101011000110100001110110110101011000011010011101011212221211122111211212222122122212211221122212211112211121211211221221111111111111111111111111111111111", "positions_angstrom": [[4.517, 4.554, 6.354], [3.075, 4.313, 7.047], [4.161, 9.939, 6.371], [4.619, 5.54, 11.018], [8.043, 7.101, 6.436], [6.967, 9.645, 11.001], [4.951, 3.144, 5.697], [3.866, 0.668, 8.852], [1.1, 3.578, 8.714], [8.564, 9.489, 8.802], [5.426, 1.963, 6.714], [1.355, 4.14, 12.961], [9.138, 0.707, 16.241], [9.339, 2.092, 8.442], [1.422, 2.11, 6.606], [8.844, 5.83, 5.84], [1.598, 0.598, 7.187], [9.61, 3.818, 15.32], [9.131, 7.262, 12.176], [9.475, 5.762, 12.005], [9.036, 8.365, 6.498], [7.631, 4.902, 13.902], [6.899, 2.22, 7.28], [-0.171, 7.767, 14.803], [2.257, 0.732, 8.666], [7.532, 6.426, 14.358], [8.424, 9.563, 10.388], [7.51, 6.721, 7.934], [4.508, 1.939, 8.068], [8.569, 0.456, 6.545], [3.4, 9.649, 12.088], [3.86, 8.17, 12.74], [5.689, 4.797, 7.461], [5.278, 0.962, 12.847], [2.621, 10.382, 6.152], [6.006, 6.187, 8.233], [9.541, 4.578, 6.556], [8.461, 1.982, 7.061], [3.249, 4.906, 10.47], [5.674, 5.975, 9.802], [9.31, 0.334, 10.987], [9.264, 9.726, 7.335], [4.017, 0.712, 11.886], [2.589, 6.892, 14.946], [1.624, 3.633, 7.161], [8.059, 2.503, 12.348], [9.064, 1.266, 12.297], [5.227, 0.574, 5.899], [5.26, 4.533, 12.109], [0.638, 4.596, 6.296], [2.778, 1.728, 12.123], [5.017, 7.252, 7.512], [-0.009, 1.747, 12.868], [-0.041, 3.754, 16.657], [9.304, 4.631, 8.189], [4.519, 5.859, 5.363], [5.155, 7.275, 5.886], [0.322, 10.137, 7.38], [10.148, 3.451, 10.658], [4.955, 8.538, 13.848], [6.736, 7.377, 5.502], [2.502, 7.816, 13.592], [4.384, 8.617, 5.464], [4.37, 9.854, 8.01], [9.166, 8.202, 10.894], [6.42, 8.213, 17.9], [8.104, 0.432, 15.055], [8.979, 3.137, 6.039], [4.274, 7.052, 11.698], [10.008, 3.449, 9.074], [3.007, 10.089, 17.882], [7.662, 7.46, 13.037], [3.077, 3.348, 23.769], [1.378, 6.831, 21.229], [8.32, 1.938, 23.284], [3.079, 1.976, 25.243], [1.33, 4.466, 23.467], [3.267, 0.712, 20.904], [-0.422, 3.352, 23.764], [8.427, 5.406, 19.564], [4.825, 1.962, 21.199], [4.767, 8.771, 19.803], [4.826, 1.938, 23.283], [3.075, 7.236, 25.214], [-0.281, 8.268, 17.844], [-0.351, 8.3, 21.52], [6.538, 3.134, 21.673], [1.332, 9.723, 23.455], [4.88, 7.159, 21.134], [7.813, 2.852, 19.564], [6.578, 4.797, 25.287], [6.594, 4.644, 17.731], [3.074, 4.794, 25.289], [-0.42, 8.606, 23.735], [4.826, 5.944, 24.853], [8.326, 4.463, 23.472], [6.299, 0.626, 20.914], [3.083, 10.032, 25.273], [8.33, 0.682, 24.861], [-0.414, 9.15, 19.639], [4.825, 4.464, 23.477], [-0.42, 4.797, 25.282], [6.58, 8.603, 23.739], [3.189, 4.573, 19.636], [-0.423, 7.236, 25.207], [4.823, 7.191, 23.261], [3.068, 3.126, 21.662], [8.373, 6.787, 21.221], [4.835, 9.721, 23.458], [1.33, 7.196, 23.257], [1.553, 8.075, 19.565], [9.753, 2.939, 17.928], [6.575, 1.978, 25.244], [-0.418, 10.034, 25.273], [-0.421, 1.977, 25.234], [8.084, 1.695, 21.081], [3.082, 8.604, 23.737], [6.575, 7.237, 25.216], [6.497, 4.494, 19.818], [3.14, 5.841, 21.285], [1.269, 5.57, 19.577], [-0.462, 2.725, 21.29], [8.322, 7.193, 23.258], [6.584, 10.033, 25.278], [6.613, 5.825, 21.392], [6.289, 0.357, 18.064], [0.955, 10.692, 19.925], [1.329, 5.944, 24.846], [8.302, 8.054, 19.634], [6.575, 3.35, 23.77], [4.8, 3.193, 19.602], [6.711, 9.526, 19.507], [8.327, 5.944, 24.848], [3.134, 5.193, 17.756], [6.623, 8.356, 21.591], [4.832, 0.682, 24.862], [1.333, 1.94, 23.282], [-0.31, 4.242, 19.589], [8.33, 9.721, 23.456], [1.333, 0.682, 24.859], [8.933, 6.988, 15.189], [1.487, 1.855, 21.062], [2.923, 9.592, 19.773], [3.024, 8.362, 21.646], [7.11, 9.662, 15.202], [7.183, 1.757, 14.946], [6.413, 6.624, 15.5], [8.649, 10.595, 19.958], [-0.246, 7.965, 13.182], [1.484, 6.776, 17.693], [3.34, 5.514, 14.77], [9.686, 3.985, 13.091], [-0.04, 5.205, 17.494], [1.016, 0.545, 16.801], [-0.382, 5.656, 21.405], [1.374, 2.994, 16.402], [5.018, 3.478, 15.255], [2.199, 0.724, 14.894], [4.93, 5.838, 19.574], [5.054, 9.309, 16.497], [1.842, 3.515, 11.062], [8.12, 6.772, 17.524], [3.166, 7.614, 16.285], [0.29, 9.223, 15.254], [7.404, 2.356, 17.23], [8.611, 0.121, 13.463], [4.883, 5.231, 16.372], [4.404, 0.734, 10.332], [6.276, 3.229, 13.449], [1.557, 3.094, 19.554], [0.975, 6.695, 15.326], [1.167, 10.235, 13.203], [6.573, 9.598, 13.04], [2.729, 3.112, 14.458]]}, "run_times": ["melt and quench of 2 cells with the learned potential PET-MAD, 64 runs (174 atoms): 2,757 to 5,370 s each on 4 vCPUs (AMD EPYC, Intel Xeon).", "r²SCAN relaxation, 128 runs (174 atoms): 119 to 1,285 s each on 16 vCPUs (AMD EPYC, Intel Xeon).", "HSE06 single point, 3 runs (174 atoms): 583 to 1,109 s each on 16 vCPUs (AMD EPYC, Intel Xeon)."]}